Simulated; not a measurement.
{"formula": "MnCuAuGa", "space_group": "F-43m", "property": "optical response and colour of a metal", "method": {"name": "r²SCAN", "program": "dft", "known_error": "In our tests on 21 metals, its reflectance near 633 nm missed the measured one by 4 percentage points in the median, but by 19 to 28 in copper, TiN and AuAl₂, and in an earlier test by 38 in VN."}, "notes": ["The spectrum is that of independent particles, without local fields or spin–orbit coupling. The free electrons' damping isn't calculated, but taken as 0.1 eV. The transitions between bands are smeared by 0.1 eV, and their lifetimes, which would smooth peaks and dips, are left out.", "A reflectance is a flat surface's at normal incidence, and the colour is that of its mirror reflection in daylight. They and ε are means over polarisations. The film is free-standing and has that mean ε, and the sunlight is AM1.5G. The sphere is far smaller than the wavelength, and a value for a range is a mean over photon energy. The dip is the lowest clear local minimum from 390 to 750 nm, and its place is only rough.", "r²SCAN puts the filled d bands of Cu and Au too high, so any transitions from them begin too low, in a true metal by some tenths of an eV. These are the figures of the magnetic order that is given, and can change much with that order. The plasma energy and colour can be far off if the moments are false.", "The lowest plasmon is taken as the first energy at which ε₁ rises through zero with an ε₂ under 2, or under 5 if that zero is sharp. The strongest peak of energy loss can lie far higher. Over 8 eV ε₁ often grazes zero, so the plasmon can be many eV wide, and another zero could have counted. Its energy hasn't been tested against measurement.", "The remaining notes are on the crystal's structure and ground state.", "r²SCAN can give a metal moments that are too large, or that the real one lacks, and can choose the wrong order."], "values": {"unscreened_plasma_energy_of_free_electrons_eV": 6.94, "lowest_plasmon_eV": 13.53, "interband_onset_eV": null, "reflectance_percent": {"450 nm": 44, "550 nm": 44, "633 nm": 59, "650 nm": 62}, "permittivity_at_633_nm": {"ε1": -6.2, "ε2": 10}, "dip_in_reflectance": {"wavelength_nm": 530, "reflectance_percent": 44}, "interband_ε2": {"0.5 eV": 37, "0.75 eV": 17, "1 eV": 12, "1.25 eV": 12, "1.5 eV": 25, "2 eV": 9.4, "3 eV": 13, "5 eV": 8.7}, "plasmonic_quality_−ε1/ε2_at_633_nm": 0.61, "colour_CIELAB": {"L*": 74, "a*": 8, "b*": 3, "C*": 9}, "sunlight_absorbed_by_an_opaque_piece_percent": 36, "daylight_through_a_10_nm_film_percent": 38, "absorption_of_a_small_sphere_in_water_um2_per_um3": {"400 to 700 nm": 20, "700 to 1350 nm": 5.4}, "mean_interband_ε2_from_800_to_2500_nm": 18}, "structure": {"cell": {"a": 6.184}, "sites": [["Mn", "4a", 0, 0, 0], ["Cu", "4c", 0.25, 0.25, 0.25], ["Au", "4d", 0.75, 0.75, 0.75], ["Ga", "4b", 0.5, 0.5, 0.5]], "relaxed_in": "r²SCAN", "starting_structure": "a calculated one from the Open Quantum Materials Database"}, "ground_state": {"method": "r²SCAN", "program": "dft", "energy_above_hull_meV_per_atom": 77, "magnetic_order": "ferromagnetic"}, "notes_on_the_results": {"notes": ["The mean ε₁ first rises through zero at 2.30 eV, but with an ε₂ of 11 that is too damped to count as a plasmon. The lowest zero that is sharp, or has little loss, is the plasmon at 13.53 eV.", "Up to 8 eV, the mean ε₂ of the transitions between bands has local peaks of 25 at 1.5 eV and 14 at 3.0 eV. It is already over 1 at 0.3 eV, the lowest energy that is looked at, so no onset is given. A clear window, in which it stays under 1 just above the plasmon, is looked for only where the plasmon lies under 5 eV.", "The absorption of a small sphere of it in water has no strong, clear peak between 0.5 and 5 eV, but rises to 59 μm² per μm³ by 5 eV. The sphere's plasmon needs ε₁ near −3.5 and a small ε₂."]}, "run_times": {"this_property": ["r²SCAN single point with independent-particle optics (4 atoms, 16×16×16 k-mesh, 60 bands, k·p interpolation between the k-points, spin-polarised): 69 s on 4 vCPUs (Intel Xeon)."]}}